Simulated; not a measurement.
{"formula": "Na2AsS3", "space_group": "C2/m", "property": "orbital make-up of the electronic states", "method": {"name": "r²SCAN, with Löwdin's projections of the states", "program": "our DFT code", "known_error": "In our tests on 61 crystals, our DFT code and VASP agreed within 0.05 eV on a centre and 1 point on a share nine times in ten, but another choice of orbitals often changes a share by 10 to 60% of itself, and typically moves a centre by 0.1 eV, or by 0.3 for an early metal's d and 0.7 for a metal's p."}, "notes": ["Our DFT code projects the states on free atoms' orbitals, made orthogonal by Löwdin's method, and our own script averages over energy, so counts and shares are approximate.", "A shell's centre is the mean energy of the middle 80% of its filled states, over all its element's atoms, and its marks are the means around their 10% and 90% points. Its count includes its share of the bonds, so a formally empty shell has one too.", "Energies are from the valence-band top, and states are counted down to −17 eV. A shell may have gaps between its marks, so its centre is a mean and needn't be a level. Weight in a distant band can pull a mark far out, and the centre too.", "The shares of the highest filled and the lowest empty state are means over any states that are degenerate with them. Those within 0.3 eV can differ, since a flatter band nearby can outweigh that state.", "The rest of the states lies in shells that aren't named, such as most elements' outer s, or in no orbital, as between the atoms. Most metals' empty p shells aren't projected on, so their neighbours' counts and shares take in part of that weight.", "The remaining notes are on the crystal's structure and ground state.", "The gap in r²SCAN is typically 20 to 30% too narrow, by our tests."], "structure": {"cell": {"a": 6.803, "b": 11.418, "c": 7.703, "beta": 106.31}, "sites": [["Na", "4g", 0, 0.1625, 0], ["Na", "4h", 0, 0.3146, 0.5], ["As", "4i", 0.4427, 0, 0.8321], ["S", "4i", 0.2834, 0, 0.2562], ["S", "8j", 0.2307, 0.3409, 0.2369]], "relaxed_in": "r²SCAN", "starting_structure": "a calculated one, made by putting other elements into a structure from the Materials Project or the Crystallography Open Database and relaxing it with the learned potential PET-OMat"}, "values": {"filled_shells": {"As 4s": {"electrons_per_atom": 1.4, "centre_eV": -12.28, "lower_mark_eV": -15.1, "upper_mark_eV": -6.9}, "As 4p": {"electrons_per_atom": 2.8, "centre_eV": null, "lower_mark_eV": null, "upper_mark_eV": -2.5}, "S 3p": {"electrons_per_atom": 4.8, "centre_eV": -1.62, "lower_mark_eV": -4.6, "upper_mark_eV": -0.3}}, "shares_within_0.3_eV_of_the_valence_band_top_percent": {"S 3p": 95, "As 4p": 2, "As 4s": 1, "the rest": 2}, "shares_within_0.3_eV_of_the_conduction_band_bottom_percent": {"S 3p": 56, "As 4s": 29, "As 4p": 5, "the rest": 10}, "shares_of_the_highest_filled_state_percent": {"S 3p": 99, "the rest": 1}, "shares_of_the_lowest_empty_state_percent": {"S 3p": 42, "As 4s": 27, "As 4p": 9, "the rest": 22}}, "ground_state": {"method": "r²SCAN", "program": "our DFT code", "energy_above_hull_meV_per_atom": 11, "magnetic_order": "none"}, "notes_on_the_results": {"notes": ["Part of As 4p lies far down, among the s bands, which pull its lower mark down to −12.1 eV, and can pull its centre too, which comes out at −5.99 eV, so neither is given as a value."]}, "run_times": {"this_property": ["Our DFT code, r²SCAN single point with density of states (12 atoms, 100 k-points, 800-point k-mesh for the density of states): 35 s on 16 vCPUs (Intel Xeon)."]}}